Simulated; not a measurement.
{"formula": "Ba3Mn2O8", "space_group": "R-3m", "property": "pair of antisites", "of": {"defect": "Ba and Mn on each other's sites", "charge": 0}, "method": {"name": "r²SCAN+U (U = 1.7 eV on Mn) supercell, relaxed in a fixed cell", "program": "dft", "known_error": "It wasn't checked against measurement; in our tests larger cells changed it by up to 0.52 eV, and may change it by more where the two atoms aren't neighbours or leave their sites."}, "notes": ["Two nearby atoms of unlike elements, from among Ba and Mn, were exchanged in an antiferromagnetic supercell of 78 atoms that repeats every 11.3 Å, and all atoms were relaxed in the fixed cell.", "Only the neutral defect was calculated, though in a crystal with a gap a charged one may cost less.", "An element's sites are numbered in the order in which the structure lists them.", "The remaining notes are on the crystal's structure and ground state.", "In our tests on oxides, the gap in r²SCAN with a U missed measured ones by 0.5 eV on average, and was about as often too wide as too narrow.", "r²SCAN+U can choose the wrong magnetic order, or give one to a crystal that really has none."], "caution": "Some of these results are doubtful; see the notes after them.", "values": {"energy_to_exchange_two_nearby_atoms_eV": 7.3}, "structure": {"cell": {"a": 5.718, "c": 21.442}, "sites": [["Ba", "3a", 0, 0, 0], ["Ba", "6c", 0, 0, 0.2069], ["Mn", "6c", 0, 0, 0.4071], ["O", "6c", 0, 0, 0.329], ["O", "18h", 0.1608, 0.8392, 0.5657]], "relaxed_in": "r²SCAN+U (U = 1.7 eV on Mn)", "starting_structure": "a measured one from the Crystallography Open Database"}, "ground_state": {"method": "r²SCAN+U", "program": "dft", "energy_above_hull_meV_per_atom": 0, "magnetic_order": "antiferromagnetic"}, "notes_on_the_results": {"notes": ["The cheapest pair is Ba2–Mn (3.49 Å), whose exchange takes 7.30 eV.", "The mean distance to the atoms that were nearest to each site goes from 2.86 to 2.69 Å with Mn on Ba2's site (10 O, which end at 1.82 to 3.61 Å) and from 1.69 to 2.42 Å with Ba on Mn's site (4 O, which end at 2.30 to 2.52 Å). Those atoms are each site's nearest before the swap, and needn't be so afterwards. The distances that shorten by 0.4 Å or more, to under 3.6 Å, are 2 Mn–O from 2.91 to 1.83 Å, 1 Ba–O from 3.30 to 2.63 Å, 2 Mn–O from 2.91 to 2.04 Å, 1 Mn–O from 2.62 to 2.05 Å, 1 Mn–O from 3.62 to 2.06 Å, 1 Ba–O from 3.30 to 2.88 Å and 18 more, which may include new bonds. In all, 1 Mn and 4 O move by 0.6 to 1.5 Å.", "The exchanged atoms' moments: Mn −3.2 μB, against −1.5 on its own site. Each is counted in a sphere whose size follows the atom's shortest bond, so part of a change can come from that. The crystal's gap in r²SCAN+U is 2.13 eV, and the swap leaves 2.0 empty states in it, about 0.7 eV above the valence band. Further empty levels lie down to about 0.2 eV under the conduction band.", "With a U, electrons can settle in several states. Those beside the swap weren't fully searched, and no start moved an electron between atoms, so a lower state may have been missed.", "A learned potential (PET-OMat) gave DFT its first guess. It also pushed the atoms around this pair to look for other minima, and the lowest that it reached in that way led DFT to a higher form. Also relaxed: Ba2–Mn (3.49 Å) from a pushed guess, 0.09 eV higher. A further pair was relaxed only with that potential, which puts Ba1–Mn (3.66 Å) higher, though it can misrank them."]}, "run_times": {"this_property": ["The learned potential PET-OMat, relaxations of a supercell with an antisite pair (78 atoms, 2 defect positions): 3.0 min on 16 vCPUs (AMD EPYC).", "r²SCAN+U relaxation in a fixed cell, 3 runs (78 atoms, 8 k-points, spin-polarised): from 1.7 min (6 steps) to 3.8 min (13 steps) on 16 vCPUs (AMD EPYC), summing to 8.2 min.", "r²SCAN+U single point, 4 runs (78 atoms, spin-polarised): from 68 s (8 k-points) to 2.0 min (18 k-points) on 16 vCPUs (AMD EPYC), summing to 5.6 min.", "r²SCAN+U single point, 2 runs (13 atoms, spin-polarised): 25 s (48 k-points) and 31 s (108 k-points) on 4 vCPUs (AMD EPYC).", "Together these used 4.5 vCPU-hours.", "Its runs, timed or not, include those on the perfect crystal."]}}